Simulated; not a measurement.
{"formula": "Sr2Zn3O5", "space_group": "Immm", "property": "lattice thermal conductivity", "of": {"temperature_K": 300}, "method": {"name": "harmonic phonons by finite displacements in r²SCAN", "program": "Our DFT code for the forces and phonopy 4.13 for the interpolation, with our own scripts for the force constants and sums", "known_error": "In our tests of r²SCAN, 11 of 136 crystals with a measured structure had an imaginary mode, and in 7 crystals whose lowest mode was at 20i to 73i cm⁻¹, VASP's lay within 9 cm⁻¹ of it."}, "notes": ["Wavevectors q are in the reciprocal axes of the conventional cell.", "The remaining notes are on the crystal's structure and ground state.", "The gap of an oxide of Zn, Cd, In or tetravalent Sn in r²SCAN is often half the real one."], "values": {"conductivity_W_per_m_K": null}, "structure": {"cell": {"a": 3.361, "b": 4.2, "c": 18.297}, "sites": [["Sr", "4i", 0, 0, 0.3932], ["Zn", "2a", 0, 0, 0], ["Zn", "4i", 0, 0, 0.2146], ["O", "2d", 0.5, 0, 0.5], ["O", "4i", 0, 0, 0.1061], ["O", "4j", 0.5, 0, 0.2777]], "relaxed_in": "r²SCAN", "starting_structure": "a calculated one from the Open Quantum Materials Database"}, "ground_state": {"method": "r²SCAN", "program": "our DFT code", "energy_above_hull_meV_per_atom": 82, "magnetic_order": "none"}, "notes_on_the_results": {"notes": ["No conductivity was calculated, since the Boltzmann equation needs every phonon to be real.", "There are imaginary modes at 2 of the 5 wavevectors that were calculated. The lowest calculated mode is 49i cm⁻¹ at the zone-boundary point q = (0, 0, 1). It has 97% of its kinetic energy on O, and moves the atoms mostly along a. O moves furthest. So the crystal would distort at 0 K, unless zero-point motion prevents it. Heat can make such a structure stable, which harmonic phonons can't show."]}, "run_times": {"this_property": ["Our DFT code, r²SCAN single point (10 atoms, 480 k-points): 24 s on 4 vCPUs (AMD EPYC).", "Our DFT code, r²SCAN single point, 49 runs: from 14 s (10 atoms, 480 k-points) to 42 s (20 atoms, 240 k-points) on 16 vCPUs (AMD EPYC), summing to 22 min.", "Our DFT code, r²SCAN DFPT permittivity and Born charges with their ground state (10 atoms, 128 k-points, further k-points of its own for the field's response): 34 s on 16 vCPUs (AMD EPYC).", "phonopy, phonon spectrum and thermal properties from given force constants (10 atoms): 3 s on 4 vCPUs (AMD EPYC).", "phonopy, phonon density of states from given force constants (10 atoms): 3 s on 4 vCPUs (AMD EPYC).", "Together these used 6.1 vCPU-hours."]}}